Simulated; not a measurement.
{"formula": "KFe2S3", "space_group": "Cmcm", "property": "magnetic ordering temperature, exchange couplings and magnons", "method": {"name": "r²SCAN linear response, with a classical Monte Carlo", "program": "The DFT code and UppASD 6.0.2", "known_error": "On insulators it came within a fifth of the measured ordering temperature for 10 of 16 in our first test, but within a quarter for only 3 of 11 in a second, where it gave 0.5 to 5 times the measured one."}, "notes": ["The spins are turned slightly, with all the electrons free to relax, and the energy is mapped on E = −Σ J e·e over pairs of unit vectors, so a positive J favours parallel spins.", "The response is on a k-mesh of 32 points, with 252 empty bands and a smearing of 0.05 eV.", "The Curie–Weiss temperature is much rougher than an ordering temperature, and can have the wrong sign where couplings compete.", "A coupling's neighbours are the number of such pairs that an atom of its first site has, on average.", "With the same couplings, quantum spins S would have mean-field and Curie–Weiss temperatures (S + 1)/S times as large as these classical ones.", "For Cr, Mn, Fe and Ni, r²SCAN's couplings are about 1.1 to 1.7 times too strong (judging by Alaei et al., arXiv:2504.15764). Classical spins order too low, which partly hides that in the temperature.", "The remaining notes are on the crystal's structure and ground state.", "r²SCAN can choose the wrong magnetic order, or give one to a crystal that really has none."], "caution": "Some of these results are doubtful; see the notes after them.", "values": {"neel_temperature_K": null, "mean_field_temperature_K": 1930, "curie_weiss_temperature_K": -1600, "model_keeps_the_order": true, "magnon_bandwidth_meV": 287, "fastest_magnon_speed_km_per_s": 97, "mean_spins_with_what_they_induce_μB": {"Fe": 3.69}, "chief_couplings": [{"pair": "Fe–Fe", "distance_Å": 2.67, "neighbours": 1, "spins": "parallel", "J_meV": 55.1}, {"pair": "Fe–Fe", "distance_Å": 2.73, "neighbours": 2, "spins": "opposed", "J_meV": -182.0}, {"pair": "Fe–Fe", "distance_Å": 3.82, "neighbours": 2, "spins": "opposed", "J_meV": -43.2}, {"pair": "Fe–Fe", "distance_Å": 5.46, "neighbours": 2, "spins": "parallel", "J_meV": -8.9}, {"pair": "Fe–Fe", "distance_Å": 6.35, "neighbours": 1, "spins": "opposed", "J_meV": -3.8}, {"pair": "Fe–Fe", "distance_Å": 7.69, "neighbours": 4, "spins": "half opposed", "J_meV": -0.5}, {"pair": "Fe–Fe", "distance_Å": 7.69, "neighbours": 4, "spins": "half opposed", "J_meV": 0.1}]}, "structure": {"cell": {"a": 9.016, "b": 11.21, "c": 5.464}, "sites": [["K", "4c", 0, 0.1709, 0.25], ["Fe", "8e", 0.352, 0, 0], ["S", "4c", 0, 0.6157, 0.25], ["S", "8g", 0.2199, 0.8877, 0.25]], "relaxed_in": "r²SCAN", "starting_structure": "a measured one from the Crystallography Open Database"}, "ground_state": {"method": "r²SCAN", "program": "dft", "energy_above_hull_meV_per_atom": 0, "magnetic_order": "antiferromagnetic"}, "notes_on_the_results": {"notes": ["In this calculation it is an insulator.", "All of one atom's couplings add up to: Fe +499 meV. In such a sum each counts as positive where it favours this order. The model fades them out between 7 and 14 Å, and each sum is of the faded ones, though the chief couplings are given whole. In the model, parallel spins lie 456 meV per spin above this order, with the structure held.", "This order isn't quite stable in the model, but cooling it in UppASD finds nothing that is lower by a thousandth of its energy.", "In a classical Monte Carlo (UppASD) it orders at 339 K, against 1930 K in mean field. Its couplings of over a twentieth of the strongest join the spins only into chains. The Monte Carlo's figure then rests on what little holds the order together, and on the shape of the sample that was simulated, so it isn't given as a value. Whether and where the real crystal orders would also depend on quantum fluctuations and on the anisotropy, which is left out.", "The magnons are from linear spin-wave theory without anisotropy. The long waves' speed in the slowest direction couldn't be settled.", "The remaining notes are on the crystal's structure and ground state.", "Without a U, the gap in r²SCAN of a compound with moments on an open d shell can be several times too narrow."]}, "run_times": {"this_property": ["r²SCAN single point (24 atoms, 32 k-points, spin-polarised, light settings): 10 s on 16 vCPUs (AMD EPYC).", "r²SCAN single point with exchange couplings (24 atoms, 32 k-points, spin-polarised): 6.4 min on 16 vCPUs (AMD EPYC).", "UppASD, classical Heisenberg Monte Carlo temperature scan with the model's ground state and spin waves (8 spins and 644 couplings per cell, supercells of some thousands of spins): 40 s on 16 vCPUs (AMD EPYC).", "Together these used 1.9 vCPU-hours."]}}